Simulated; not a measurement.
{"formula": "La2CuAl3", "space_group": "Fmmm", "property": "plasma frequency and Fermi velocity", "method": {"name": "r²SCAN", "program": "The DFT code and BoltzTraP2 26.3.1", "known_error": "In our tests on 28 metals, its plasma frequencies missed the measured ones by 13% in the median and were mostly too high, most of all in the magnets Fe and FeSn, at 1.7 and 2.6 times the measured."}, "notes": ["BoltzTraP2 interpolated the bands from 2293 irreducible k-points. The sums over the Fermi surface are at 300 K, without spin–orbit coupling. The plasma frequency is Drude's, unscreened. All electrons are taken to have one mean free path λ, which isn't calculated. Correlations that make electrons heavier are left out."], "structure": {"cell": {"a": 8.131, "b": 9.086, "c": 15.721}, "sites": [["La", "8f", 0.25, 0.25, 0.25], ["La", "8g", 0.24, 0, 0], ["Cu", "8i", 0, 0, 0.1676], ["Al", "8i", 0, 0, 0.3313], ["Al", "16m", 0, 0.2493, 0.0851]], "relaxed_in": "r²SCAN", "starting_structure": "a calculated one from the Alexandria database"}, "values": {"plasma_frequency_eV": 2.83, "rms_fermi_velocity_1e5_m_per_s": 2.98, "resistivity_times_mean_free_path_1e-16_ohm_m2": 20.2, "lowest_plasma_frequency_eV": 2.69, "highest_plasma_frequency_eV": 2.91, "resistivity_times_mean_free_path_along_best_axis_1e-16_ohm_m2": 16.9, "resistivity_times_mean_free_path_along_worst_axis_1e-16_ohm_m2": 26.4}, "ground_state": {"method": "r²SCAN", "program": "dft", "energy_above_hull_meV_per_atom": 72, "magnetic_order": "none"}, "notes_on_the_results": {"notes": ["The plasma frequency is 2.91 eV along b, 2.90 along a and 2.69 along c, with a root mean square of 2.83. On their own k-mesh, these sums have 0.84 states per eV and atom at the Fermi level.", "The resistivity times λ is 16.9 × 10⁻¹⁶ Ω m² along a, 19.6 along b and 26.4 along c, with a harmonic mean of 20.2.", "The remaining notes are on the crystal's structure and ground state.", "Another structure of this formula, one from Alexandria in space group P6_3/mmc, lies 35 meV per atom below the crystal."]}, "run_times": {"this_property": ["r²SCAN single point with band energies, 10 runs (12 atoms, 189 k-points): from 9 s (bands at 54 k-points) to 43 s (bands at 1,146 k-points) on 16 vCPUs, summing to 4.6 min.", "BoltzTraP2, band interpolation and Boltzmann transport, 5 runs (12 atoms): from 2 s (9 bands, 54 irreducible k-points) to 33 s (10 bands, 2,293 irreducible k-points) on 4 vCPUs (AMD EPYC), summing to 50 s.", "Together these used 77 vCPU-minutes."]}}